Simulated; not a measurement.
{"formula": "CeS", "space_group": "Fm-3m", "property": "relaxed structure and ground state", "method": {"name": "revPBE+D3", "program": "dft", "in_general": "The crystal is relaxed with density functional theory in a plane-wave PAW code, using revPBE+D3, with spin. That is revPBE, a GGA functional, with the D3(BJ) correction for dispersion forces. DFT starts from a learned potential's guess (PET-MAD or PET-OMat) where that lies near the starting structure, and from the starting structure too where the guess goes far. A few collinear magnetic orders are tried wherever a moment survives, and the relaxation keeps the starting symmetry unless such an order lowers it. All this is at 0 K, for perfectly ordered crystals, without zero-point energy, spin–orbit coupling or a Hubbard U."}, "notes": ["Ce's 4f electrons are in the valence. Functionals often place such levels poorly, and we haven't tested revPBE+D3 on them."], "values": {"volume_Å3_per_atom": 21.82, "density_g_per_cm3": 6.55, "formation_energy_eV_per_atom": -2.123, "band_gap_eV": 0.0, "magnetic_order": "none"}, "structure": {"cell": {"a": 5.589}, "sites": [["Ce", "4a", 0, 0, 0], ["S", "4b", 0.5, 0.5, 0.5]], "relaxed_in": "revPBE+D3", "starting_structure": "a measured one from the Crystallography Open Database", "before_relaxation": {"space_group": "Fm-3m", "cell": {"a": 5.778}, "sites": [["Ce", "4a", 0, 0, 0], ["S", "4b", 0.5, 0.5, 0.5]]}}, "measured": ["Measured at an unlisted temperature: a = 5.778 Å (Wyckoff, Crystal Structures, volume 1, 1963; COD 9008614). The relaxed volume is 9.5% smaller."], "notes_on_the_results": {"notes": ["Relaxed CeS: space group Fm-3m, 2 atoms in the primitive cell, 21.82 Å³ per atom, 6.55 g/cm³", "Neighbours: Ce has 6 S at 2.79 Å and 12 Ce at 3.95 Å [CeS₆ octahedron]. S has 6 Ce at 2.79 Å.", "Formation energy: −2.123 eV per atom, from fcc Ce (space group Fm-3m) and orthorhombic S₈ (space group Fddd).", "Magnetism: no moments. No lower state came from starting with parallel or opposed spins. The first, coarse run had moments, which died in the relaxation.", "Band gap (revPBE+D3): none, so it is a metal. The density of states at the Fermi level, averaged over about 0.1 eV, is 1.57 per eV per atom."]}, "run_times": {"this_calculation": ["revPBE+D3 single point, 8 runs: from 1 s (2 atoms, 11×11×11 k-mesh, light settings) to 39 s (4 atoms, 864 k-points, spin-polarised, light settings) on 4 vCPUs, summing to 75 s.", "revPBE+D3 relaxation, 3 runs (2 atoms): from 5 s (17×17×17 k-mesh, 4 steps) to 13 s (2,000 k-points, spin-polarised, 6 steps) on 4 vCPUs (AMD EPYC), summing to 29 s.", "revPBE+D3 single point with band energies (2 atoms, 1,024 k-points, bands at 177 k-points): 3 s on 4 vCPUs (AMD EPYC).", "s-dftd3, D3 dispersion energies at several volumes (2 atoms): 2 s on 4 vCPUs (AMD EPYC).", "Together these used 7.3 vCPU-minutes."]}}